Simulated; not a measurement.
{"formula": "Ba2PdAg2", "space_group": "C2/m", "property": "relaxed structure and formation energy", "method": {"name": "r²SCAN", "program": "dft", "known_error": "On alloys and other crystals with few anions or none in our tests, it missed measured formation enthalpies by 0.05 eV per atom and volumes by 1.5% on average. Its competing phases and elements may have used any of our builds. Put on one zero, their energies agreed within 0.13 meV per atom in nine of ten, but about one magnetic run in fifty ended in another state."}, "notes": ["A learned potential took the relaxation's first steps, and DFT finished it. No distortion of lower symmetry was looked for, except any that an order of spins or orbitals brings, so the crystal may be unstable against one.", "The hull is built from a list of measured and predicted phases of these elements, in the same method. Most of those were relaxed by a learned potential and then loosely by DFT, which in a few left the potential's cell as it was.", "In our tests the cohesive energies of 22 transition metals missed by 0.4 eV per atom on average, and a compound carries its elements' errors in proportion.", "The states at the Fermi level are averaged over about 0.1 eV.", "A label such as Ba1 counts that element's sites, in the structure's order.", "The formation energy is relative to bcc Ba, fcc Pd (ferromagnetic in r²SCAN, unlike the real metal; the moments lower that metal by about 10 meV per Pd atom) and fcc Ag.", "Our list of phases has no other structure of this formula, so none was compared."], "structure": {"cell": {"a": 12.084, "b": 4.606, "c": 12.596, "beta": 117.39}, "sites": [["Ba", "4i", 0.0867, 0, 0.3835], ["Ba", "4i", 0.301, 0, 0.8643], ["Pd", "4i", 0.4264, 0, 0.1885], ["Ag", "4i", 0.0407, 0, 0.9141], ["Ag", "4i", 0.3812, 0, 0.3856]], "relaxed_in": "r²SCAN", "before_relaxation": {"source": "a calculated one from the Alexandria database", "space_group": "C2/m", "cell": {"a": 12.215, "b": 4.649, "c": 12.74, "beta": 117.58}, "sites": [["Ba", "4i", 0.0863, 0, 0.3842], ["Ba", "4i", 0.301, 0, 0.8645], ["Pd", "4i", 0.4263, 0, 0.1893], ["Ag", "4i", 0.0394, 0, 0.9132], ["Ag", "4i", 0.3783, 0, 0.3849]]}}, "values": {"formation_energy_eV_per_atom": -0.378, "energy_above_hull_meV_per_atom": 32, "cohesive_energy_eV_per_atom": 3.16, "band_gap_eV": 0.0, "states_at_fermi_level_per_eV_per_atom": 0.5, "unenhanced_sommerfeld_coefficient_mJ_per_K2_per_mol_of_atoms": 1.18, "density_g_per_cm3": 6.37, "volume_Å3_per_atom": 31.12, "magnetic_order": "none", "dimensions_of_bonding": 3, "is_polar": false, "nearest_neighbours_Å": {"Pd–Ag": 2.76, "Ba–Pd": 3.27}, "neighbours": {"Ba1": "2 Pd at 3.27 Å and 6 Ag at 3.33 to 3.59 Å", "Ba2": "4 Pd (2 at 3.41, 1 at 3.64 and 1 at 3.65 Å) and 7 Ag at 3.44 to 3.70 Å", "Pd": "3 Ag (2 at 2.76 and 1 at 2.78 Å) and 6 Ba at 3.27 to 3.65 Å", "Ag1": "2 Pd at 2.76 Å, 1 Ag at 2.76 Å and 6 Ba at 3.33 to 3.52 Å", "Ag2": "1 Pd at 2.78 Å, 1 Ag at 2.99 Å (Pd–Ag–Ag 111°) and 7 Ba at 3.40 to 3.70 Å"}, "lowest_mixture_of_other_formulas": [{"formula": "BaAg2", "space_group": "P6/mmm", "share_of_atoms": 0.6, "formation_energy_eV_per_atom": -0.291, "structure_is_from": "the Materials Project"}, {"formula": "BaPd", "space_group": "P6_3/mmc", "share_of_atoms": 0.4, "formation_energy_eV_per_atom": -0.589, "structure_is_from": "the Materials Project"}], "energy_above_that_mixture_meV_per_atom": 32}, "notes_on_the_results": {"notes": ["The BaAg₂ in the mixture lies 7 meV per atom below a measured form, which is in space group Imma (COD 2009180).", "No lower state came from starting with parallel or opposed spins."]}, "run_times": {"relaxation_and_ground_state": ["The learned potential PET-MAD, first guess at the structure, which DFT may not use (10 atoms): 14 s on 4 vCPUs (AMD EPYC).", "r²SCAN single point, 3 runs (10 atoms): from 13 s (120 k-points, light settings) to 17 s (36 k-points, spin-polarised) on 4 vCPUs (AMD EPYC), summing to 44 s.", "r²SCAN single point, 9 runs: from 9 s (10 atoms, 120 k-points, spin-polarised, light settings) to 32 s (20 atoms, 64 k-points, spin-polarised, light settings) on 16 vCPUs (AMD EPYC), summing to 2.4 min.", "r²SCAN relaxation (10 atoms, 128 k-points, 4 steps): 14 s on 16 vCPUs (AMD EPYC).", "r²SCAN single point with band energies (10 atoms, 180 k-points, bands at 218 k-points): 30 s on 16 vCPUs (AMD EPYC).", "Together these used 53 vCPU-minutes."]}}